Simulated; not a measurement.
{"formula": "YGaGe", "space_group": "Cc", "property": "plasma frequency and Fermi velocity", "method": {"name": "r²SCAN", "program": "The DFT code and BoltzTraP2 26.3.1", "known_error": "In our tests on 28 metals, its plasma frequencies missed the measured ones by 13% in the median and were mostly too high, most of all in the magnets Fe and FeSn, at 1.7 and 2.6 times the measured."}, "notes": ["BoltzTraP2 interpolated the bands from 9434 irreducible k-points. The sums over the Fermi surface are at 300 K, without spin–orbit coupling. The plasma frequency is Drude's, unscreened. All electrons are taken to have one mean free path λ, which isn't calculated. Correlations that make electrons heavier are left out."], "values": {"plasma_frequency_eV": 1.74, "rms_fermi_velocity_1e5_m_per_s": 4.82, "resistivity_times_mean_free_path_1e-16_ohm_m2": 83.9, "lowest_plasma_frequency_eV": 1.68, "highest_plasma_frequency_eV": 1.82, "resistivity_times_mean_free_path_along_best_axis_1e-16_ohm_m2": 77.0, "resistivity_times_mean_free_path_along_worst_axis_1e-16_ohm_m2": 91.7}, "structure": {"cell": {"a": 5.914, "b": 5.889, "c": 7.711, "beta": 112.08}, "sites": [["Y", "4a", 0, 0.1144, 0], ["Ga", "4a", 0.1154, 0.4131, 0.6662], ["Ge", "4a", 0.3875, 0.1039, 0.8333]], "relaxed_in": "r²SCAN", "starting_structure": "a calculated one from the Alexandria database"}, "ground_state": {"method": "r²SCAN", "program": "dft", "energy_above_hull_meV_per_atom": 19, "magnetic_order": "none"}, "notes_on_the_results": {"notes": ["The plasma frequency is 1.82 eV at 19° from the normal to the ab plane, 1.72 along b and 1.68 at 19° from a, with a root mean square of 1.74. On their own k-mesh, these sums have 0.10 states per eV and atom at the Fermi level.", "The resistivity times λ is 77.0 × 10⁻¹⁶ Ω m² at 9° from the normal to the ab plane, 84.2 along b and 91.7 at 9° from a, with a harmonic mean of 83.9."]}, "run_times": {"this_property": ["r²SCAN single point with band energies (6 atoms, 384 k-points, bands at 164 k-points): 47 s on 4 vCPUs (Intel Xeon).", "r²SCAN single point with band energies, 11 runs (6 atoms, 384 k-points): from 16 s (bands at 320 k-points) to 98 s (bands at 3,145 k-points) on 16 vCPUs (Intel Xeon), summing to 7.7 min.", "BoltzTraP2, band interpolation and Boltzmann transport, 3 runs (6 atoms, 4 bands): from 5 s (468 irreducible k-points) to 8 s (1,214 irreducible k-points) on 4 vCPUs (AMD EPYC), summing to 19 s.", "BoltzTraP2, band interpolation and Boltzmann transport, 2 runs (6 atoms, 4 bands): 26 s (3,589 irreducible k-points) and 4.7 min (9,434 irreducible k-points) on 32 vCPUs (AMD EPYC).", "Together these used 4.9 vCPU-hours."]}}